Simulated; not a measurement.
{"formula": "RbK2BAs2", "space_group": "C2/c", "property": "band gap", "method": {"name": "HSE06, without phonons or spin–orbit coupling, but for the values that name the coupling", "program": "dft", "known_error": "In our tests on 150 semiconductors to which it gave 1 to 4 eV, HSE06 missed the measured gap by 0.3 eV on average, and was up to about 1 eV too narrow in ionic ones."}, "notes": ["HSE06's band edges were sought on its k-mesh, at points where the ground state's bands lie at or near their edges, and where its own levels pointed to a narrower gap. So a place that symmetry doesn't fix is usually taken from those bands, and is only rough.", "Coordinates of k are in the reciprocal axes of the conventional cell."], "structure": {"cell": {"a": 9.75, "b": 8.974, "c": 9.298, "beta": 111.42}, "sites": [["Rb", "4e", 0, 0.1502, 0.25], ["K", "8f", 0.2037, 0.4481, 0.9827], ["B", "4e", 0, 0.7779, 0.25], ["As", "8f", 0.1329, 0.226, 0.6479]], "relaxed_in": "r²SCAN+rVV10", "starting_structure": "a calculated one, made by putting other elements into a structure from the Materials Project or the Crystallography Open Database and relaxing it with the learned potential PET-OMat"}, "values": {"band_gap_eV": 2.07, "gap_type": "indirect", "valence_top_at": "zone-boundary point k = (1, 0, 0)", "conduction_bottom_at": "Γ", "least_direct_gap_eV": 2.52, "least_direct_gap_at": "near k = (0.55, 0, −0.47)", "band_gap_with_spin_orbit_eV": 2.04}, "ground_state": {"method": "r²SCAN+rVV10", "program": "dft", "energy_above_hull_meV_per_atom": 0, "band_gap_eV": 1.79, "magnetic_order": "none"}, "notes_on_the_results": {"notes": ["The gap with spin–orbit coupling is HSE06's, less the 0.03 eV that the coupling takes from the gap in r²SCAN on this structure."]}, "run_times": {"this_property": ["HSE06 single point with band energies (12 atoms, 30 k-points, bands at 6 k-points): 22 s on 16 vCPUs (AMD EPYC).", "r²SCAN single point (12 atoms, 30 k-points): 10 s on 4 vCPUs (Intel Xeon).", "r²SCAN single point (12 atoms, 128 k-points): 9 s on 16 vCPUs (Intel Xeon).", "r²SCAN single point with band energies (12 atoms, 30 k-points, bands at 72 k-points): 9 s on 16 vCPUs (Intel Xeon).", "r²SCAN single point with band energies (12 atoms, 30 k-points, bands at 20 k-points): 23 s on 4 vCPUs (Intel Xeon).", "r²SCAN+SOC single point with band energies (12 atoms, 30 k-points, with a search for the band edges over many further k-points): 12 s on 16 vCPUs (AMD EPYC).", "Together these used 16 vCPU-minutes.", "Of these, the runs added for a study of the band edges with spin–orbit coupling (methods run: r²SCAN, r²SCAN+SOC) used 10 vCPU-minutes.", "A calculation may also rest on runs that weren't added for it."]}}